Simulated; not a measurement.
{"material": "Ag(111) on MoSi₂(101) (molybdenum disilicide structure)", "family": "metal films on silicides and a germanide", "design": {"metal": "Ag(111)", "substrate": "MoSi2(101)"}, "interface": "Ag(111) on MoSi₂(101) (molybdenum disilicide structure)", "metal_structure": "fcc", "model": "A clean film on a clean face, at 0 K. It is strained to a common cell with at least six of its atoms to a layer, and never to a smaller one or a multiple of that, even where the two lattices match, so it usually meets the face at many different sites. The work of adhesion is the work to part them, or twice the metal's surface energy if that is less. The contact angle follows from it by the Young–Dupré equation.", "method": "r²SCAN+rVV10 with PAW at 450 eV, in the DFT code. The learned potential PET-MAD searched for the face's reconstruction and the film's placing, and DFT relaxed the lowest that it found, with the ceramic's lower half held and the film's outer layers rigid. There is no dipole correction. Each material's crystal and surface energy, and an insulator's band edges, were calculated once beforehand, and aren't among this design's timed runs.", "check_against_measurements": {"summary": "No measurement of wetting was found for these crystals, so the values are unchecked. On insulating oxides and halides, the same method's changes were 0.73 J/m² off, against 0.84 for predicting none.", "properties": {}}, "known_limit": "The work to part is the strained film's, while the metal's surface energy is the unstrained one. The contact angle, the cap on the work of adhesion and any interface energy therefore mix the two, and may be biased where the strain changes the film's area by over 5%, as it does in this cell. The size of that bias wasn't calculated.", "work_of_adhesion_J_per_m2": 2.39, "work_to_part_J_per_m2": 2.39, "work_to_part_before_sides_relax_J_per_m2": 2.48, "work_to_part_by_PET_MAD_J_per_m2": 1.86, "given_back_as_sides_relax_J_per_m2": {"film": 0.08, "ceramic": 0.02}, "contact_angle_degrees": 22, "metal_surface_energy_J_per_m2": 1.24, "ceramic_surface_energy_mean_of_both_faces_J_per_m2": 2.61, "first_layer_above_highest_ceramic_atom_angstrom": 2.08, "first_layer_to_nearest_ceramic_atom": {"Ag–Si": {"least_angstrom": 2.43, "mean_angstrom": 2.59, "film_atoms": 12, "film_atoms_near_the_least": 12, "near_means_within_angstrom": 0.35}, "Ag–Mo": {"least_angstrom": 3.0, "mean_angstrom": 3.31, "film_atoms": 12, "film_atoms_near_the_least": 8, "near_means_within_angstrom": 0.35}}, "in_the_top_angstrom_of_a_cell_of_the_bare_face": "1 Si and 1 Mo", "area_angstrom2": 80.9, "film_principal_strains": [-0.0237, -0.0393], "angle_as_laid_between_film_shortest_in_plane_bond_and_face_shortest_repeat_degrees": 30.4, "k_mesh": [3, 3, 1], "crystals": ["MoSi₂ is indexed in I4/mmm, with a = 3.197 Å, c = 7.811 Å, as DFT relaxed it. It started from the Crystallography Open Database's entry 1010282, which PET-MAD relaxed first."], "structure_relaxed_by_PET_MAD": {"cell_angstrom": [[-7.893, 2.989, 0.0], [-3.397, -8.968, 0.0], [0.0, 0.0, 27.96]], "elements": ["Si", "Si", "Si", "Si", "Si", "Si", "Mo", "Mo", "Mo", "Mo", "Mo", "Mo", "Si", "Si", "Si", "Si", "Si", "Si", "Si", "Si", "Si", "Si", "Si", "Si", "Mo", "Mo", "Mo", "Mo", "Mo", "Mo", "Si", "Si", "Si", "Si", "Si", "Si", "Si", "Si", "Si", "Si", "Si", "Si", "Mo", "Mo", "Mo", "Mo", "Mo", "Mo", "Si", "Si", "Si", "Si", "Si", "Si", "Ag", "Ag", "Ag", "Ag", "Ag", "Ag", "Ag", "Ag", "Ag", "Ag", "Ag", "Ag", "Ag", "Ag", "Ag", "Ag", "Ag", "Ag", "Ag", "Ag", "Ag", "Ag", "Ag", "Ag", "Ag", "Ag", "Ag", "Ag", "Ag", "Ag", "Ag", "Ag", "Ag", "Ag", "Ag", "Ag", "Ag", "Ag", "Ag", "Ag", "Ag", "Ag", "Ag", "Ag", "Ag", "Ag", "Ag", "Ag"], "positions_angstrom": [[-5.556, -4.731, 5.5], [-10.069, -4.731, 5.5], [-4.424, -1.742, 5.5], [-8.937, -1.742, 5.5], [-6.689, -7.721, 5.5], [-7.804, 1.248, 5.5], [-3.338, -3.863, 6.389], [-7.851, -3.863, 6.389], [-2.206, -0.874, 6.389], [-6.719, -0.874, 6.389], [-4.47, -6.853, 6.389], [-5.586, 2.116, 6.389], [-10.152, -2.992, 7.295], [-6.771, -5.981, 7.295], [-9.02, -0.002, 7.295], [-5.639, -2.992, 7.295], [-7.887, 2.987, 7.295], [-4.507, -0.002, 7.295], [-4.507, -5.129, 8.276], [-9.02, -5.129, 8.276], [-3.375, -2.14, 8.276], [-7.888, -2.14, 8.276], [-5.64, -8.119, 8.276], [-6.755, 0.85, 8.276], [-2.248, -4.276, 9.281], [-6.761, -4.276, 9.281], [-1.116, -1.287, 9.281], [-5.628, -1.287, 9.281], [-3.38, -7.266, 9.281], [-4.496, 1.703, 9.281], [-4.518, -3.423, 10.289], [-9.026, -3.414, 10.291], [-3.39, -0.429, 10.289], [-7.906, -0.43, 10.295], [-5.652, -6.398, 10.291], [-6.768, 2.568, 10.293], [-3.359, -5.564, 11.263], [-7.881, -5.554, 11.262], [-2.243, -2.58, 11.255], [-6.742, -2.574, 11.26], [-1.106, 0.43, 11.226], [-5.625, 0.415, 11.221], [-5.619, -4.706, 12.215], [-10.15, -4.694, 12.207], [-4.517, -1.712, 12.197], [-9.005, -1.72, 12.219], [-3.409, 1.285, 12.192], [-7.922, 1.299, 12.194], [-3.374, -3.847, 13.084], [-7.874, -3.845, 13.082], [-2.31, -0.801, 13.032], [-6.781, -0.792, 13.063], [-4.561, -6.87, 13.068], [-5.71, 2.112, 13.046], [-11.748, -2.7, 15.202], [-13.894, -4.487, 15.18], [-10.0, 1.737, 15.416], [-12.234, 0.069, 15.208], [-14.372, -1.741, 15.12], [-16.501, -3.487, 15.408], [-12.611, 2.78, 14.781], [-14.851, 0.98, 15.249], [-9.178, -3.738, 15.206], [-11.252, -5.531, 14.867], [-7.374, 0.743, 15.185], [-9.56, -0.98, 15.109], [-10.152, -2.492, 17.645], [-12.301, -4.25, 17.593], [-8.418, 1.999, 17.675], [-10.616, 0.235, 17.691], [-12.781, -1.492, 17.641], [-14.916, -3.235, 17.691], [-11.093, 2.998, 17.671], [-13.242, 1.253, 17.62], [-15.411, -0.504, 17.64], [-9.688, -5.224, 17.674], [-13.705, 3.962, 17.677], [-7.994, -0.748, 17.647], [-8.557, -2.263, 20.107], [-10.722, -4.007, 20.107], [-6.859, 2.221, 20.107], [-9.023, 0.477, 20.107], [-11.188, -1.267, 20.107], [-13.353, -3.011, 20.107], [-9.49, 3.217, 20.107], [-11.654, 1.474, 20.107], [-13.819, -0.27, 20.107], [-15.984, -2.014, 20.107], [-12.121, 4.214, 20.107], [-14.285, 2.47, 20.107], [-11.754, -2.762, 22.46], [-13.919, -4.505, 22.46], [-10.056, 1.723, 22.46], [-12.22, -0.021, 22.46], [-14.385, -1.765, 22.46], [-16.55, -3.509, 22.46], [-12.687, 2.719, 22.46], [-14.851, 0.975, 22.46], [-9.123, -3.758, 22.46], [-11.288, -5.502, 22.46], [-7.425, 0.726, 22.46], [-9.59, -1.018, 22.46]]}, "structure_relaxed_by_DFT": {"cell_angstrom": [[-7.893, 2.989, 0.0], [-3.397, -8.968, 0.0], [0.0, 0.0, 27.96]], "elements": ["Si", "Si", "Si", "Si", "Si", "Si", "Mo", "Mo", "Mo", "Mo", "Mo", "Mo", "Si", "Si", "Si", "Si", "Si", "Si", "Si", "Si", "Si", "Si", "Si", "Si", "Mo", "Mo", "Mo", "Mo", "Mo", "Mo", "Si", "Si", "Si", "Si", "Si", "Si", "Si", "Si", "Si", "Si", "Si", "Si", "Mo", "Mo", "Mo", "Mo", "Mo", "Mo", "Si", "Si", "Si", "Si", "Si", "Si", "Ag", "Ag", "Ag", "Ag", "Ag", "Ag", "Ag", "Ag", "Ag", "Ag", "Ag", "Ag", "Ag", "Ag", "Ag", "Ag", "Ag", "Ag", "Ag", "Ag", "Ag", "Ag", "Ag", "Ag", "Ag", "Ag", "Ag", "Ag", "Ag", "Ag", "Ag", "Ag", "Ag", "Ag", "Ag", "Ag", "Ag", "Ag", "Ag", "Ag", "Ag", "Ag", "Ag", "Ag", "Ag", "Ag", "Ag", "Ag"], "positions_angstrom": [[-5.556, -4.731, 5.5], [-10.069, -4.731, 5.5], [-4.424, -1.742, 5.5], [-8.937, -1.742, 5.5], [-6.689, -7.721, 5.5], [-7.804, 1.248, 5.5], [-3.338, -3.863, 6.389], [-7.851, -3.863, 6.389], [-2.206, -0.874, 6.389], [-6.719, -0.874, 6.389], [-4.47, -6.853, 6.389], [-5.586, 2.116, 6.389], [-10.152, -2.992, 7.295], [-6.771, -5.981, 7.295], [-9.02, -0.002, 7.295], [-5.639, -2.992, 7.295], [-7.887, 2.987, 7.295], [-4.507, -0.002, 7.295], [-4.507, -5.129, 8.276], [-9.02, -5.129, 8.276], [-3.375, -2.14, 8.276], [-7.888, -2.14, 8.276], [-5.64, -8.119, 8.276], [-6.755, 0.85, 8.276], [-2.248, -4.276, 9.281], [-6.761, -4.276, 9.281], [-1.116, -1.287, 9.281], [-5.628, -1.287, 9.281], [-3.38, -7.266, 9.281], [-4.496, 1.703, 9.281], [-4.512, -3.426, 10.276], [-9.021, -3.417, 10.277], [-3.382, -0.431, 10.276], [-7.894, -0.433, 10.279], [-5.643, -6.405, 10.279], [-6.76, 2.563, 10.277], [-3.368, -5.563, 11.255], [-7.882, -5.55, 11.249], [-2.25, -2.586, 11.244], [-6.75, -2.572, 11.254], [-1.115, 0.435, 11.224], [-5.638, 0.416, 11.219], [-5.648, -4.696, 12.19], [-10.178, -4.689, 12.179], [-4.543, -1.702, 12.174], [-9.034, -1.71, 12.189], [-3.429, 1.286, 12.176], [-7.938, 1.304, 12.174], [-3.411, -3.839, 13.054], [-7.915, -3.837, 13.049], [-2.344, -0.808, 12.992], [-6.825, -0.793, 13.031], [-4.593, -6.847, 13.037], [-5.735, 2.141, 13.005], [-11.786, -2.681, 15.185], [-13.933, -4.475, 15.157], [-10.014, 1.752, 15.371], [-12.259, 0.086, 15.181], [-14.398, -1.716, 15.099], [-16.519, -3.477, 15.364], [-12.65, 2.78, 14.773], [-14.88, 1.007, 15.235], [-9.204, -3.72, 15.18], [-11.279, -5.491, 14.857], [-7.407, 0.775, 15.154], [-9.59, -0.971, 15.075], [-10.159, -2.485, 17.587], [-12.307, -4.255, 17.524], [-8.425, 1.996, 17.61], [-10.63, 0.237, 17.621], [-12.795, -1.493, 17.58], [-14.923, -3.238, 17.629], [-11.104, 3.0, 17.602], [-13.251, 1.255, 17.571], [-15.422, -0.508, 17.58], [-9.698, -5.224, 17.609], [-13.716, 3.96, 17.604], [-8.007, -0.745, 17.582], [-8.551, -2.262, 20.007], [-10.716, -4.006, 20.007], [-6.853, 2.222, 20.007], [-9.017, 0.478, 20.007], [-11.182, -1.266, 20.007], [-13.347, -3.01, 20.007], [-9.484, 3.218, 20.007], [-11.648, 1.475, 20.007], [-13.813, -0.269, 20.007], [-15.978, -2.013, 20.007], [-12.114, 4.215, 20.007], [-14.279, 2.471, 20.007], [-11.748, -2.76, 22.36], [-13.913, -4.504, 22.36], [-10.05, 1.724, 22.36], [-12.214, -0.02, 22.36], [-14.379, -1.764, 22.36], [-16.544, -3.508, 22.36], [-12.681, 2.72, 22.36], [-14.845, 0.976, 22.36], [-9.117, -3.757, 22.36], [-11.282, -5.501, 22.36], [-7.419, 0.727, 22.36], [-9.583, -1.017, 22.36]]}, "run_times": ["search of a film's placings with PET-MAD (102 atoms): 66 s on 16 vCPUs (AMD EPYC).", "r²SCAN+rVV10 relaxation of a slab, 5 runs (48 to 102 atoms): 31 to 220 s each on 16 vCPUs (AMD EPYC)."]}